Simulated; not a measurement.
{"property": "capture of carriers at a defect's level", "host": "α-Al₂O₃", "formula": "Al2O3", "space_group": "R-3c", "defect": "Si on a site of Al next to Zr on a site of Al", "symbol": "Si_Al–Zr_Al", "level": "(0/-1)", "series": ["Capture at the levels of Si_Al–Zr_Al in α-Al₂O₃", "Capture at the (0/-1) level of Si_Al in α-Al₂O₃, alone and with a neighbouring defect", "Capture at the (0/-1) level of Zr_Al in α-Al₂O₃, alone and with a neighbouring defect"], "method": "Every value is calculated by DFT, and not measured, in our plane-wave PAW DFT code. Each is under its method's name: the screened hybrid HSE06; DD-r²SCAN, which is r²SCAN with a share of 1/ε∞ = 0.322 of unscreened exact exchange; the middle-range hybrid HISS; or plain r²SCAN, whose gap is too narrow. The cell has 190 sites, on r²SCAN's lattice, with one mean-value k-point and smooth cutoffs centred on 510 eV (HSE06 and HISS) and 540 eV (DD-r²SCAN and r²SCAN). Each charge's start came from a search of many sites, shapes and spins in r²SCAN and HSE06, on an earlier build. HSE06 relaxed those starts. To find two states that a downhill path joins, one charge's structure is then given the other charge and relaxed. Each method relaxed both states at those spins, and followed each along the line through the minima, with closed shells kept unpolarised. Lower electronic states were searched for at both minima's structures, and not at the other points. The points take a looser SCF tolerance than the default, which moved a test's energy by under 0.2 meV. Where the carrier leaves its orbital on the defect, the difference of the two curves is extended as a straight line. Levels have Kumagai and Oba's correction (Phys. Rev. B 89, 195205), and count from that method's own band edges. The ions beyond the cell are added, as a second vibration that a point charge displaces, to the relaxation energies, Huang–Rhys factors, light, barriers and cross-sections. Cross-sections follow Alkauskas, Yan and Van de Walle (Phys. Rev. B 90, 075202), on each method's anharmonic curves. All take HSE06's electron–phonon coupling with the bands within 26 meV of the edge, uncorrected for the cell's charge, and a point charge's Sommerfeld factor at HSE06's harmonic mean mass. That analysis is by our own code. There is no spin–orbit coupling, dispersion term, vibrational entropy or narrowing of the gap by vibrations.", "lab_check": {"result": "This kind missed most of the marks that were set before it was compared with measurements. Only its levels passed. The figures are HSE06's, mostly for Si, Ge and GaN, and no gate oxide or silicon nitride was checked.", "levels": "Passed in HSE06 and DD-r²SCAN, and missed in the other two. 55 of 57 were found, and missed by 0.13 eV on average (10% of the gap), and by up to 0.67. DD-r²SCAN's missed by 0.13, HISS's by 0.18 and r²SCAN's by 0.28. Differences within a host missed by 0.14 eV, which is 90% of their mean size, though those over 0.2 eV had the right sign in 93% of pairs. The only three in oxides (Ga₂O₃ and ZnO) were all about 0.4 eV too shallow (34 to 71% of their depth). HSE06's gaps of GaN and AlN are 8% too narrow, and the other hybrids' 5 to 16% too wide. Oxides' gaps may be further off.", "relaxation_energies": "Missed. 20 were too large by 0.17 eV on average (53% of the measured mean), as an offset and not a factor, and the other hybrids' were larger still. In GaN about 0.07 eV of that comes from how the measured ones are defined. Changes within a host were good to 28%, and those over 0.1 eV had the right sign in 96% of pairs. Ten phonon energies were 37% too low, largely as they leave out the ions beyond the cell.", "light": "Missed. All 16 energies were too low, by 0.45 eV on average (17%; DD-r²SCAN's missed by 12% and HISS's by 11%) and by up to 1.3 in ZnO, though changes over 0.2 eV within a host all had the right sign. Ten widths in GaN were within 11% on average, but their order was unreliable.", "cross_sections": "Missed badly. 30 of 44 got a value. The 16 that release under three times their relaxation energy were off by a median factor of 10, and by up to 10⁵. The other 14 were off by a median factor of about 6,000, and by up to 10¹⁰ or more, nearly all too low, as were all 7 at attractive centres.", "barriers": "Missed. The cross-sections' own had a value for only 11, which missed by 0.02 eV on average, or as much as their size. Of the 16 classical barriers on the curves, 8 were under 0.1 eV, and the rest were 0.12 to 2.3 eV. So a high barrier or a small cross-section here doesn't show that the real capture is slow."}, "known_error": "A random sample, of 69 levels of 25 defects, was repeated in HSE06 in a cell about twice as large, at one k-point. In gaps over 2 eV the levels moved by 0.3% of the gap on average, the relaxation energies by 1.5% of their mean and the barriers by 5% of theirs. In narrower gaps those were 1.3%, 7% and 27%, the last mostly in a few cases. Cross-sections typically moved under twofold, but at worst by over 10⁵ (in Ge). By the later, fuller set of those repeats, about one in nine distances between the minima, and one in seven Huang–Rhys factors, moved by 10% or more. Searching 26 crossings in all coordinates changed their barriers by about 20% of their mean, and lowered 5 by over 0.1 eV. In a small cell, VASP's HSE06 repeated 172 sums of the two relaxation energies to 0.3% of their mean in the wider gaps, and to 0.5% in the narrower. In one more it ended in another electronic state, and was 55% higher. A barrier that rests on an extended curve is rough. Searching 61 defects again, with three times the random moves, found a lower state at 7 of their 183 stable charges (4%).", "definitions": "Q is the mass-weighted distance along the straight line from the higher charge's minimum (x = 0) to the lower's (x = 1). A charge's relaxation energy is its energy at the other's structure above its own minimum. Its phonon energy is from the cell's curvature along Q about that minimum, and its Huang–Rhys factor counts the phonons in its relaxation. A barrier on the curves is the least classical energy at which the two states meet, with the carrier at its band's edge. Tunnelling or a crossing off the line can make a real activation energy far lower, and a repulsive centre's field adds to it. Marcus's is (released − λ)²/4λ, for the mean relaxation energy λ, where the two are within twofold. A capture is inverted if it releases more than the final charge's relaxation energy. Light's energies are vertical ones, between the level and that band's edge. They're given where they lie in the gap and both charges keep the carrier on the defect, and don't show that it glows. A width is at half height, for a Gaussian. It takes one vibration along the line for all those in the cell, and so is narrower than they would give wherever soft and stiff ones both take part. A cross-section is for direct capture by many phonons alone, into one final structure, and is the coefficient over √(3kT/m), with the density-of-states mass. It leaves out capture through excited or hydrogen-like states, other vibrations, Auger capture and light, so a real one can be far larger. The carrier is taken to be in its band, though many oxides trap holes by themselves. A host's atom between the sites, with an empty site beside it, has sometimes just swung aside by about 1 Å, with its bonds whole. A small v is a vacancy.", "notes_with_values_in_HSE06_unless_they_name_another_method": ["Some of these results are doubtful; see the notes after them."], "band_gap_eV": {"HSE06": 8.11, "DD-r²SCAN": 10.15, "HISS": 9.45, "r²SCAN": 7.15}, "level_above_valence_band_eV": {"HSE06": 7.39, "DD-r²SCAN": 8.46, "HISS": 8.06, "r²SCAN": 6.64}, "distance_between_the_minima_u½Å": {"HSE06": 1.34, "DD-r²SCAN": 1.27, "HISS": 1.2, "r²SCAN": 1.52}, "longest_move_of_an_atom_Å": {"HSE06": 0.14, "DD-r²SCAN": 0.12, "HISS": 0.11, "r²SCAN": 0.17}, "part_of_each_relaxation_energy_from_ions_beyond_the_cell_eV": 0.39, "states": [{"charge": 0, "net_spin_μB": 0, "structure_in_HSE06": "One Zr lies 0.41 Å from a 6-fold site of Al, with 6 O at 2.03 to 2.18 Å and 1 Si at 2.52 Å. One Si lies on a 6-fold site of Al, with 3 O at 1.72 Å. Those two atoms are 2.52 Å apart.", "relaxation_energy_eV": {"HSE06": 1.13, "DD-r²SCAN": 1.15, "HISS": 1.13, "r²SCAN": 1.19}, "phonon_energy_meV": {"HSE06": 59, "DD-r²SCAN": 63, "HISS": 66, "r²SCAN": 54}, "Huang_Rhys_factor": {"HSE06": 16.0, "DD-r²SCAN": 16.0, "HISS": 15.0, "r²SCAN": 18.0}}, {"charge": -1, "net_spin_μB": 1, "structure_in_HSE06": "One Zr lies 0.38 Å from a 6-fold site of Al, with 6 O at 2.10 to 2.23 Å and 1 Si at 2.51 Å. One Si lies on a 6-fold site of Al, with 3 O at 1.74 to 1.76 Å. Those two atoms are 2.51 Å apart.", "relaxation_energy_eV": {"HSE06": 1.06, "DD-r²SCAN": 1.11, "HISS": 1.1, "r²SCAN": 1.05}, "phonon_energy_meV": {"HSE06": 56, "DD-r²SCAN": 61, "HISS": 64, "r²SCAN": 51}, "Huang_Rhys_factor": {"HSE06": 16.0, "DD-r²SCAN": 15.0, "HISS": 15.0, "r²SCAN": 16.0}}], "electron_capture": {"reaction": "Si_Al–Zr_Al(0) + e⁻ → Si_Al–Zr_Al(-1)", "centre": "neutral", "energy_released_eV": {"HSE06": 0.73, "DD-r²SCAN": 1.69, "HISS": 1.38, "r²SCAN": 0.51}, "barrier_rests_on_an_extended_curve_in": "DD-r²SCAN and HISS", "barrier_on_the_curves_eV": {"HSE06": 0.03, "DD-r²SCAN": 0.08, "HISS": 0.02, "r²SCAN": 0.08}, "Marcus's_barrier_eV": {"HSE06": 0.03, "DD-r²SCAN": 0.07, "HISS": 0.02, "r²SCAN": 0.08}, "emitted_light_eV": {"DD-r²SCAN": 0.58, "HISS": 0.28}, "absorbed_light_that_frees_the_carrier_eV": {"HSE06": 1.85, "DD-r²SCAN": 2.84, "HISS": 2.51, "r²SCAN": 1.69}, "direct_multiphonon_cross_section_at_300_K_cm²": {"HSE06": 7.1e-16, "DD-r²SCAN": 3.6e-16, "HISS": 9.3e-16, "r²SCAN": 1.9e-16}, "its_range_among_the_hybrids_in_decades": 0.4, "in_HSE06": {"coupling_eV_per_u½Å": 0.029, "coupling_taken_at": "Si_Al–Zr_Al(-1)", "Sommerfeld_factor_at_300_K": 1.0, "coefficient_at_300_K_cm³_per_s": 1.3e-08, "cross_section_cm²": {"150 K": 1e-15, "450 K": 5.7e-16}, "its_activation_energy_near_300_K_eV": -0.01}}, "hole_capture": {"reaction": "Si_Al–Zr_Al(-1) + h⁺ → Si_Al–Zr_Al(0)", "centre": "attractive", "energy_released_eV": {"HSE06": 7.39, "DD-r²SCAN": 8.46, "HISS": 8.06, "r²SCAN": 6.64}, "barrier_on_the_curves_eV": {"HSE06": "over 2.5", "DD-r²SCAN": "over 2.5", "HISS": "over 2.5", "r²SCAN": "over 2.5"}, "Marcus's_barrier_eV": {"HSE06": "over 2.5", "DD-r²SCAN": "over 2.5", "HISS": "over 2.5", "r²SCAN": "over 2.5"}, "emitted_light_eV": {"HSE06": 6.26, "DD-r²SCAN": 7.31, "HISS": 6.94, "r²SCAN": 5.46}, "its_width_at_0_K_eV": {"HSE06": 0.69, "DD-r²SCAN": 0.71, "HISS": 0.71, "r²SCAN": 0.69}, "absorbed_light_that_frees_the_carrier_eV": {"DD-r²SCAN": 9.57, "HISS": 9.16}, "doubts_on_the_cross_section": "In HSE06 the capture releases over three times its relaxation energy, where one vibration gives far too little, and other routes usually take over. The coupling is that of one of several orbitals of nearly the same energy, so the carrier's own may differ. An attractive centre often captures much faster through its hydrogen-like states.", "direct_multiphonon_cross_section_at_300_K_cm²": {"HSE06": "under 1e-24", "DD-r²SCAN": "under 1e-24", "HISS": "under 1e-24", "r²SCAN": "under 1e-24"}, "in_HSE06": {"coupling_eV_per_u½Å": 0.034, "coupling_taken_at": "Si_Al–Zr_Al(0)", "Sommerfeld_factor_at_300_K": 15.0}}, "agreement_between_methods": {"the_level_lies": {"in the gap's upper half": "HSE06, DD-r²SCAN, HISS and r²SCAN"}, "the_lower_barrier_on_the_curves_is": {"the electron's": "HSE06, DD-r²SCAN, HISS and r²SCAN"}, "the_electron's_capture_is": {"not inverted": "HSE06 and r²SCAN", "inverted": "DD-r²SCAN and HISS"}, "the_hole's_capture_is": {"inverted": "HSE06, DD-r²SCAN, HISS and r²SCAN"}, "range_of_λ_among_the_hybrids_as_percent_of_its_mean": 3}, "atoms_in_HSE06": {"orbital_that_takes_the_carrier": "By Löwdin's projections at x = 0.5 and one k-point, which can make like atoms differ, it has 81% on Zr1 (mostly d), and 0% on the half of the atoms that is furthest from the defect.", "bonds_and_near_distances_that_change_most_Å_from_0_to_-1": ["O4–Zr1 2.033 → 2.113", "O6–Zr1 2.033 → 2.108", "O5–Zr1 2.033 → 2.096", "Al2–O6 1.766 → 1.714", "O10–Al1 1.891 → 1.942", "O7–Zr1 2.180 → 2.229"], "columns": "atom | place at x = 0, in Å from the defect's middle | move to x = 1, in Å | moments at x = 0 and 1, in μB | Bader charges likewise", "nearest_atoms": ["Zr1 | 0.00 0.00 1.26 | 0.00 -0.04 0.03 | 0.00 0.63 | 2.46 2.02", "Si1 | 0.00 0.00 -1.26 | -0.03 -0.01 0.05 | 0.00 0.03 | 2.09 1.97", "O1 | -0.88 1.33 -1.89 | -0.01 0.01 -0.01 | 0.00 0.00 | -1.73 -1.73", "O2 | -0.71 -1.43 -1.89 | -0.01 -0.01 -0.04 | 0.00 0.01 | -1.73 -1.74", "O3 | 1.59 0.10 -1.89 | -0.01 0.01 0.00 | 0.00 0.00 | -1.73 -1.73", "O4 | 0.95 1.61 0.46 | -0.01 0.02 -0.07 | 0.00 0.03 | -1.59 -1.63", "O5 | 0.92 -1.63 0.46 | 0.12 -0.01 -0.05 | 0.00 0.04 | -1.59 -1.64", "O6 | -1.87 0.02 0.46 | -0.08 0.10 0.05 | 0.00 0.05 | -1.59 -1.64", "O7 | -0.76 1.61 2.52 | -0.02 0.02 0.01 | 0.00 0.01 | -1.66 -1.68", "O8 | 1.77 -0.15 2.52 | 0.06 -0.02 0.02 | 0.00 0.02 | -1.66 -1.68", "O9 | -1.01 -1.46 2.52 | -0.02 -0.03 0.04 | 0.00 0.03 | -1.66 -1.68", "Al1 | -2.51 -1.44 1.24 | 0.05 0.03 -0.02 | 0.00 0.03 | 2.59 2.58", "Al2 | -2.47 1.39 -0.48 | -0.01 0.03 0.01 | 0.00 0.01 | 2.59 2.59", "O10 | -3.16 -2.68 2.51 | -0.01 0.00 -0.01 | 0.00 0.00 | -1.73 -1.73"]}, "curves_in_HSE06": {"columns": "x | Q in u½Å | the cell's energy in eV above its own minimum, of Si_Al–Zr_Al(0) | of Si_Al–Zr_Al(-1). Brackets mark a point that the curve leaves out, as one charge's electrons are changing their state there or before it, and a dash one that wasn't obtained.", "points": ["-1.85 | -2.49 | 2.602 | –", "-1.36 | -1.83 | 1.403 | –", "-0.90 | -1.20 | 0.603 | –", "-0.44 | -0.59 | 0.142 | (1.257)", "0.00 | 0.00 | 0.000 | 0.669", "0.25 | 0.34 | 0.046 | 0.381", "0.50 | 0.67 | 0.184 | 0.170", "0.75 | 1.01 | 0.413 | 0.043", "1.00 | 1.34 | 0.732 | 0.000", "1.45 | 1.95 | 1.535 | 0.141", "1.94 | 2.60 | 2.696 | 0.600", "2.43 | 3.26 | 4.201 | 1.399", "2.95 | 3.96 | 6.122 | 2.597"]}, "host_crystal": {"primitive_cell_Å": ["-4.7596 0.0000 0.0000", "2.3798 -4.1219 0.0000", "-2.3798 1.3740 4.3321"], "supercell_matrix": [[-2, -3, -1], [0, 2, -1], [3, 0, -1]], "nearest_image_Å": 12.7, "means_over_directions_in_r²SCAN": {"optical_permittivity": 3.1, "static_permittivity": 10.1, "mean_longitudinal_optical_phonon_meV": 108}, "masses_of_one_band_and_valley_in_HSE06": {"electron": {"density_of_states": 0.38, "harmonic_mean": 0.38}, "hole": {"density_of_states": 2.1, "harmonic_mean": 0.9}}}, "notes_on_the_results": {"notes_with_values_in_HSE06_unless_they_name_another_method": ["Si_Al–Zr_Al(-1) is never the lowest charge (a negative U), by at least 0.01 eV: 0 and -2 are equal at 7.38 eV from the valence band's edge."]}, "run_times": ["HSE06 relaxation and search for lower electronic states in our DFT code, 3 runs (190 atoms): 23 to 28 s each on one H100.", "HSE06 in our DFT code: both charges' relaxations, the points of both curves, and the searches for lower electronic states (190 atoms): 192 s on one H100.", "HSE06 relaxation of the perfect supercell, and band edges in the primitive cell, in our DFT code (190 atoms): 22 s on one H200.", "HSE06 electron–phonon couplings with the band edges in our DFT code (190 atoms): 121 s on one H100.", "DD-r²SCAN in our DFT code: both charges' relaxations, the points of both curves, and the searches for lower electronic states (190 atoms): 278 s on one H100.", "DD-r²SCAN relaxation of the perfect supercell, and band edges in the primitive cell, in our DFT code (190 atoms): 14 s on one H200.", "HISS in our DFT code: both charges' relaxations, the points of both curves, and the searches for lower electronic states (190 atoms): 270 s on one H100.", "HISS relaxation of the perfect supercell, and band edges in the primitive cell, in our DFT code (190 atoms): 28 s on one H200.", "r²SCAN in our DFT code: both charges' relaxations, the points of both curves, and the searches for lower electronic states (190 atoms): 809 s on 32 vCPUs (AMD EPYC 9755).", "r²SCAN relaxation of the perfect supercell, and band edges in the primitive cell, in our DFT code (190 atoms): 12 s on 32 vCPUs (AMD EPYC)."]}